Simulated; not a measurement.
{"formula": "PdCu2Au2Zn2", "space_group": "C2/m", "property": "optical response and colour of a metal", "method": {"name": "r²SCAN", "program": "dft", "known_error": "In our tests on 21 metals, its reflectance near 633 nm missed the measured one by 4 percentage points in the median, but by 19 to 28 in copper, TiN and AuAl₂, and in an earlier test by 38 in VN."}, "notes": ["The spectrum is that of independent particles, without local fields or spin–orbit coupling. The free electrons' damping isn't calculated, but taken as 0.1 eV. The transitions between bands are smeared by 0.1 eV, and their lifetimes, which would smooth peaks and dips, are left out.", "A reflectance is a flat surface's at normal incidence, and the colour is that of its mirror reflection in daylight. They and ε are means over polarisations. The film is free-standing and has that mean ε, and the sunlight is AM1.5G. The sphere is far smaller than the wavelength, and a value for a range is a mean over photon energy.", "r²SCAN puts the filled d bands of Cu and Au too high, so any transitions from them begin too low, in a true metal by some tenths of an eV.", "The lowest plasmon is taken as the first energy at which ε₁ rises through zero with an ε₂ under 2, or under 5 if that zero is sharp."], "structure": {"cell": {"a": 8.615, "b": 3.695, "c": 6.383, "beta": 97.49}, "sites": [["Pd", "2a", 0, 0, 0], ["Cu", "4i", 0.4198, 0, 0.2705], ["Au", "4i", 0.1373, 0, 0.4181], ["Zn", "4i", 0.2877, 0, 0.8592]], "relaxed_in": "r²SCAN", "starting_structure": "a calculated one from the Alexandria database"}, "values": {"unscreened_plasma_energy_of_free_electrons_eV": 7.63, "least_unscreened_plasma_energy_over_polarisations_eV": 7.02, "polarisation_of_plasmon_and_onset": "in the direction in which the crystal conducts best", "lowest_plasmon_eV": null, "interband_onset_eV": null, "reflectance_percent": {"450 nm": 51, "550 nm": 64, "633 nm": 75, "650 nm": 77}, "permittivity_at_633_nm": {"ε1": -12, "ε2": 8.6}, "interband_ε2": {"0.5 eV": 69, "0.75 eV": 33, "1 eV": 18, "1.25 eV": 15, "1.5 eV": 13, "2 eV": 7.8, "3 eV": 8.0, "5 eV": 5.2}, "plasmonic_quality_−ε1/ε2_at_633_nm": 1.4, "colour_CIELAB": {"L*": 84, "a*": 3, "b*": 12, "C*": 13}, "sunlight_absorbed_by_an_opaque_piece_percent": 24, "daylight_through_a_10_nm_film_percent": 40, "width_of_hyperbolic_range_eV": 0.0, "absorption_of_a_small_sphere_in_water_um2_per_um3": {"400 to 700 nm": 27, "700 to 1350 nm": 2.5}, "mean_interband_ε2_from_800_to_2500_nm": 25}, "ground_state": {"method": "r²SCAN", "program": "dft", "energy_above_hull_meV_per_atom": 59, "magnetic_order": "none"}, "notes_on_the_results": {"notes": ["The free electrons' plasma energy is 7.63 eV (8.4 perpendicular to the bc plane, 7.5 along b and 7.0 along c). The plasmon is given for light polarised in the direction in which the crystal conducts best. That polarisation's ε₁ first rises through zero at 8.21 eV, but with an ε₂ of 3.1 that is too damped to count as a plasmon. With such a loss a zero counts only if its width is under a fifth of its energy, and this one's width is more than that energy. That polarisation has no plasmon up to 24 eV.", "For light polarised in the direction in which the crystal conducts best, the ε₂ of the transitions between bands is already over 1 at 0.3 eV, the lowest energy that is looked at, so no onset is given.", "At 633 nm, depending on the polarisation, the reflectance runs from 73 to 77%, a contrast of 4 points.", "The absorption of a small sphere of it in water has no strong, clear peak between 0.5 and 5 eV, but rises to 86 μm² per μm³ by 5 eV. The sphere's plasmon needs ε₁ near −3.5 and a small ε₂."]}, "run_times": {"this_property": ["r²SCAN single point with independent-particle optics (7 atoms, 588 k-points, 98 bands, k·p interpolation between the k-points): 2.7 min on 4 vCPUs (AMD EPYC)."]}}